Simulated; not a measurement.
{"formula": "Sr2Ca2Pt3", "space_group": "R-3m", "property": "relaxed structure and formation energy", "method": {"name": "r²SCAN", "program": "our DFT code", "known_error": "On alloys and other crystals with few anions or none in our tests, it missed measured formation enthalpies by 0.05 eV per atom and volumes by 1.5% on average. Its competing phases and elements may have used any of our builds. Put on one zero, their energies agreed within 0.13 meV per atom in nine of ten, but about one magnetic run in fifty ended in another state."}, "notes": ["A learned potential took the relaxation's first steps, and DFT finished it. No distortion of lower symmetry was looked for, except any that an order of spins or orbitals brings, so the crystal may be unstable against one.", "The values with spin–orbit coupling rest on a further run, with no atom moved. All the others leave it out. In our tests on six compounds, our DFT code and VASP differed by 0.01 eV per atom on average in the coupling's effect on the formation energy.", "The hull is built from a list of measured and predicted phases of these elements, in the same method. Most of those were relaxed by a learned potential and then loosely by DFT, which in a few left the potential's cell as it was.", "In our tests the cohesive energies of 22 transition metals missed by 0.4 eV per atom on average, and a compound carries its elements' errors in proportion.", "The states at the Fermi level are averaged over about 0.1 eV.", "A label such as Pt1 counts that element's sites, in the structure's order.", "The formation energy is relative to fcc Sr (ferromagnetic in r²SCAN, unlike the real metal; the moments lower that metal by about 8 meV per Sr atom), fcc Ca and fcc Pt.", "Our list of phases has no other structure of this formula, so none was compared."], "values": {"formation_energy_eV_per_atom": -0.841, "energy_above_hull_meV_per_atom": 59, "cohesive_energy_eV_per_atom": 4.38, "band_gap_eV": 0.0, "states_at_fermi_level_per_eV_per_atom": 0.29, "unenhanced_sommerfeld_coefficient_mJ_per_K2_per_mol_of_atoms": 0.69, "density_g_per_cm3": 7.7, "volume_Å3_per_atom": 25.91, "magnetic_order": "none", "formation_energy_with_spin_orbit_eV_per_atom": -0.786, "band_gap_with_spin_orbit_eV": 0.0, "states_at_fermi_level_with_spin_orbit_per_eV_per_atom": 0.26, "dimensions_of_bonding": 3, "is_polar": false, "nearest_neighbours_Å": {"Ca–Pt": 2.98, "Sr–Pt": 3.07}, "neighbours": {"Sr": "5 Pt (3 at 3.07, 1 at 3.12 and 1 at 3.35 Å), 3 Ca at 3.59 Å and 3 Sr at 3.65 Å", "Ca": "7 Pt (1 at 2.98, 3 at 3.03 and 3 at 3.05 Å), 3 Ca at 3.45 Å and 3 Sr at 3.59 Å", "Pt1": "6 Ca at 3.03 Å, 2 Sr at 3.12 Å and 6 Pt at 3.50 Å", "Pt2": "4 Ca (1 at 2.98 and 3 at 3.05 Å), 4 Sr (3 at 3.07 and 1 at 3.35 Å) and 3 Pt at 3.50 Å"}, "lowest_mixture_of_other_formulas": [{"formula": "Sr2Ca3Pt4", "space_group": "P2_1/c", "share_of_atoms": 0.771, "formation_energy_eV_per_atom": -0.931, "structure_is_from": "Alexandria"}, {"formula": "Sr3Pt2", "space_group": "R-3", "share_of_atoms": 0.143, "formation_energy_eV_per_atom": -0.808, "structure_is_from": "the Materials Project"}, {"formula": "SrCaPt", "space_group": "Pnma", "share_of_atoms": 0.086, "formation_energy_eV_per_atom": -0.775, "structure_is_by_analogy": true}], "energy_above_that_mixture_meV_per_atom": 59}, "structure": {"cell": {"a": 4.968, "c": 25.451}, "sites": [["Sr", "6c", 0, 0, 0.1224], ["Ca", "6c", 0, 0, 0.3712], ["Pt", "3a", 0, 0, 0], ["Pt", "6c", 0, 0, 0.2543]], "relaxed_in": "r²SCAN", "before_relaxation": {"source": "a calculated one from the Alexandria database", "space_group": "R-3m", "cell": {"a": 5.007, "c": 25.617}, "sites": [["Sr", "6c", 0, 0, 0.1224], ["Ca", "6c", 0, 0, 0.371], ["Pt", "3a", 0, 0, 0], ["Pt", "6c", 0, 0, 0.254]]}}, "notes_on_the_results": {"notes": ["No lower state came from starting with parallel spins.", "It has no gap, as the valence and conduction bands overlap, by at least 0.45 eV.", "With spin–orbit coupling it has no gap, as the valence and conduction bands overlap by at least 0.32 eV. Without it there is none, as they overlap by at least 0.45 eV. The two overlaps come from different k-points, so a change in them needn't all be the coupling's."]}, "run_times": {"relaxation_and_ground_state": ["The learned potential PET-MAD, first guess at the structure, which DFT may not use (7 atoms): 11 s on 4 vCPUs (AMD EPYC).", "Our DFT code, r²SCAN single point, 5 runs (7 atoms): from 6 s (196 k-points, light settings) to 16 s (196 k-points, spin-polarised, light settings) on 4 vCPUs (AMD EPYC), summing to 55 s.", "Our DFT code, r²SCAN relaxation (7 atoms, 256 k-points, 5 steps): 15 s on 4 vCPUs (AMD EPYC).", "Our DFT code, r²SCAN single point with band energies, 3 runs (7 atoms, 256 k-points): from 12 s (bands at 30 k-points) to 17 s (bands at 150 k-points) on 4 vCPUs, summing to 43 s.", "Our DFT code, r²SCAN single point with band energies (7 atoms, 256 k-points, bands at 441 k-points): 10 s on 16 vCPUs (AMD EPYC).", "Our DFT code, r²SCAN single point with density of states (7 atoms, 108 k-points, 864-point k-mesh for the density of states): 14 s on 4 vCPUs (AMD EPYC).", "Our DFT code, r²SCAN+SOC single point with density of states (7 atoms, 108 k-points, 864-point k-mesh for the density of states): 34 s on 16 vCPUs (AMD EPYC).", "Our DFT code, r²SCAN+SOC single point with band energies (7 atoms, 108 k-points, bands at 11 k-points): 9 s on 16 vCPUs (AMD EPYC).", "Together these used 23 vCPU-minutes."]}}